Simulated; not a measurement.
{"formula": "Sc2Mg3Cu4", "space_group": "P-3m1", "property": "orbital make-up of the electronic states", "method": {"name": "r²SCAN, with Löwdin's projections of the states", "program": "our DFT code", "known_error": "In our tests on 61 crystals, our DFT code and VASP agreed within 0.05 eV on a centre and 1 point on a share nine times in ten, but another choice of orbitals often changes a share by 10 to 60% of itself, and typically moves a centre by 0.1 eV, or by 0.3 for an early metal's d and 0.7 for a metal's p."}, "notes": ["Our DFT code projects the states on free atoms' orbitals, made orthogonal by Löwdin's method, and our own script averages over energy, so counts and shares are approximate.", "A shell's centre is the mean energy of the middle 80% of its filled states, over all its element's atoms, and its marks are the means around their 10% and 90% points. Its count includes its share of the bonds, so a formally empty shell has one too.", "Energies are from the Fermi level, and states are counted down to −12 eV, or −17 for Sc 3d. A shell may have gaps between its marks, so its centre is a mean and needn't be a level. Weight in a distant band can pull a mark far out, and the centre too.", "Densities of states are of both spins, and are converged to about 5%, except beside narrow peaks and in dips. Those at the Fermi level are averaged over about 0.1 eV, so beside a steep edge they take in its tail.", "The d shell of Sc is wide enough to take in part of the neighbours' states, so its weight in the filled states and at the Fermi level can be too high."], "caution": "Some of these results are doubtful; see the notes after them.", "structure": {"cell": {"a": 4.517, "c": 8.485}, "sites": [["Sc", "2d", "1/3", "2/3", 0.2099], ["Mg", "1a", 0, 0, 0], ["Mg", "2d", "1/3", "2/3", 0.5805], ["Cu", "2c", 0, 0, 0.3543], ["Cu", "2d", "1/3", "2/3", 0.8987]], "relaxed_in": "r²SCAN", "starting_structure": "a calculated one from the Alexandria database"}, "values": {"filled_shells": {"Sc 3d": {"electrons_per_atom": 2.1, "centre_eV": -1.73, "lower_mark_eV": -4.1, "upper_mark_eV": -0.2}, "Cu 3d": {"electrons_per_atom": 9.8, "centre_eV": -3.2, "lower_mark_eV": -3.8, "upper_mark_eV": -2.5}}, "states_at_the_fermi_level_per_eV_per_atom": 0.56, "mean_states_per_eV_per_atom_in_ranges_from_the_fermi_level": {"−1.5 to 0 eV": 0.48, "−0.3 to 0 eV": 0.51, "0 to 0.3 eV": 0.5, "0 to 1.5 eV": 0.5}, "shares_at_the_fermi_level_percent": {"Sc 3d": 49, "Cu 3d": 8, "the rest": 42}, "states_at_the_fermi_level_per_eV_per_atom_of_its_element": {"Sc 3d": 1.25, "Cu 3d": 0.1}}, "ground_state": {"method": "r²SCAN", "program": "our DFT code", "energy_above_hull_meV_per_atom": 47, "magnetic_order": "none"}, "notes_on_the_results": {"notes": ["Within 1.5 eV of the Fermi level the density of states, per eV and atom and averaged over about 0.1 eV, is highest (0.68) at +1.30 eV. Within 1.5 eV of the Fermi level it is lowest (0.37) at +0.85 eV.", "The rest of the states lies in shells that aren't named, such as most elements' outer s, or in no orbital, as between the atoms. At the Fermi level it is so large that the named shells are a poor description. Most metals' empty p shells aren't projected on, so their neighbours' counts and shares take in part of that weight."]}, "run_times": {"this_property": ["Our DFT code, r²SCAN single point with density of states (9 atoms, 405 k-points, 2,312-point k-mesh for the density of states): 15 s on 16 vCPUs (AMD EPYC)."]}}